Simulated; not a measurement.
{"formula": "Zr2Se2S", "space_group": "C2/m", "property": "plasma frequency and Fermi velocity", "method": {"name": "r²SCAN", "program": "The DFT code and BoltzTraP2 26.3.1", "known_error": "In our tests on 28 metals, its plasma frequencies missed the measured ones by 13% in the median and were mostly too high, most of all in the magnets Fe and FeSn, at 1.7 and 2.6 times the measured."}, "notes": ["BoltzTraP2 interpolated the bands from 788 irreducible k-points. The sums over the Fermi surface are at 300 K, without spin–orbit coupling. The plasma frequency is Drude's, unscreened. All electrons are taken to have one mean free path λ, which isn't calculated. Correlations that make electrons heavier are left out."], "structure": {"cell": {"a": 6.399, "b": 11.223, "c": 6.474, "beta": 106.84}, "sites": [["Zr", "2a", 0, 0, 0], ["Zr", "2d", 0, 0.5, 0.5], ["Zr", "4g", 0, 0.3311, 0], ["Se", "8j", 0.2399, 0.1698, 0.2706], ["S", "4i", 0.2629, 0, 0.7654]], "relaxed_in": "r²SCAN", "starting_structure": "a calculated one, made by putting other elements into a structure from the Materials Project or the Crystallography Open Database and relaxing it with the learned potential PET-OMat"}, "values": {"plasma_frequency_eV": 3.76, "rms_fermi_velocity_1e5_m_per_s": 4.87, "resistivity_times_mean_free_path_1e-16_ohm_m2": 18.2, "lowest_plasma_frequency_eV": 2.94, "highest_plasma_frequency_eV": 4.14, "resistivity_times_mean_free_path_along_best_axis_1e-16_ohm_m2": 16.0, "resistivity_times_mean_free_path_along_worst_axis_1e-16_ohm_m2": 25.1}, "ground_state": {"method": "r²SCAN", "program": "dft", "energy_above_hull_meV_per_atom": 20, "magnetic_order": "none"}, "notes_on_the_results": {"notes": ["The plasma frequency is 4.14 eV along b, 4.07 at 15° from [101] and 2.94 at 15° from [10−1], with a root mean square of 3.76. On their own k-mesh, these sums have 0.51 states per eV and atom at the Fermi level.", "The resistivity times λ is 25.1 × 10⁻¹⁶ Ω m² at 14° from [10−1] and 16.0 across that direction, with a harmonic mean of 18.2."]}, "run_times": {"this_property": ["r²SCAN single point with band energies, 5 runs (10 atoms, 192 k-points): from 12 s (bands at 110 k-points) to 31 s (bands at 788 k-points) on 16 vCPUs (AMD EPYC), summing to 98 s.", "BoltzTraP2, band interpolation and Boltzmann transport, 3 runs (10 atoms, 4 bands): from 4 s (110 irreducible k-points) to 4 s (788 irreducible k-points) on 4 vCPUs (AMD EPYC), summing to 12 s.", "Together these used 27 vCPU-minutes."]}}